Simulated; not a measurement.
{"formula": "TiNi4Rh", "space_group": "P6/mmm", "property": "electric field gradients and quadrupole couplings", "method": {"name": "r²SCAN", "program": "our DFT code", "known_error": "In our tests on 74 crystals, none a known magnet or with a U, 83 quadrupole couplings lay typically 10% from the measured ones, but small ones can be far off, and in four salts with nearly degenerate d orbitals Fe's Mössbauer splittings were mostly 1.6 to 3 times too large."}, "notes": ["The gradients are for atoms at rest. Vzz is the tensor's principal value of largest size. A coupling is the size of eQVzz/h, for the isotope's tabulated quadrupole moment Q (Stone, IAEA, INDC(NDS)-0833, 2021).", "The gradient at Ni is less sure than the known error says. In our repeats of gradients over 0.3 × 10²¹ V/m² that passed our other checks, our DFT code's and VASP's sizes differed by over a quarter at 17 of 48 sites of Ni and 12 of 44 of Ir, against 4% of all others.", "The gradients are those of the magnetic state, whose order, uneven filling of the orbitals or slight distortion can give a site a gradient or an asymmetry that the structure's symmetry forbids. Where it makes a site's atoms differ, the largest is given. An NQR line leaves out the hyperfine field of that order, which would split it."], "caution": "Some of these results are doubtful; see the notes after them.", "values": {"sites": {"Ti": {"Vzz_1e21_V_per_m2": -1.2, "asymmetry": 0.0, "Vzz_axis": "along c (towards a neighbouring Rh)", "isotope": "49Ti", "quadrupole_coupling_size_MHz": 7.16, "highest_NQR_line_MHz": 1.53}, "Ni": {"Vzz_1e21_V_per_m2": -1.02, "asymmetry": 0.0, "isotope": "61Ni", "quadrupole_coupling_size_MHz": 4.01, "highest_NQR_line_MHz": 2.0}, "Rh": {"Vzz_1e21_V_per_m2": 8.13, "asymmetry": 0.0}}}, "structure": {"cell": {"a": 4.047, "c": 4.985}, "sites": [["Ti", "1a", 0, 0, 0], ["Ni", "4h", "1/3", "2/3", 0.2541], ["Rh", "1b", 0, 0, 0.5]], "relaxed_in": "r²SCAN", "starting_structure": "a calculated one from the Alexandria database"}, "ground_state": {"method": "r²SCAN", "program": "our DFT code", "energy_above_hull_meV_per_atom": 84, "magnetic_order": "ferromagnetic"}, "notes_on_the_results": {"notes": ["At Ni and Rh, a coarser mesh of k-points may change the gradient by up to a quarter, or by 0.04 × 10²¹ V/m² where it is small.", "The remaining notes are on the crystal's structure and ground state.", "DFT often gives a metal weak moments that the real one lacks, so this one's may not be real."]}, "run_times": {"this_property": ["Our DFT code, r²SCAN single point with electric field gradients (6 atoms, 6,800 k-points, spin-polarised): 36 s on 16 vCPUs (AMD EPYC).", "Our DFT code, r²SCAN single point with electric field gradients (6 atoms, 3,328 k-points, spin-polarised): 57 s on 4 vCPUs (AMD EPYC).", "Together these used 13 vCPU-minutes."]}}